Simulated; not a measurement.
{"formula": "Zr4PS5", "space_group": "C2/m", "property": "plasma frequency and Fermi velocity", "method": {"name": "r²SCAN", "program": "The DFT code and BoltzTraP2 26.3.1", "known_error": "In our tests on 28 metals, its plasma frequencies missed the measured ones by 13% in the median and were mostly too high, most of all in the magnets Fe and FeSn, at 1.7 and 2.6 times the measured."}, "notes": ["BoltzTraP2 interpolated the bands from 6421 irreducible k-points. The sums over the Fermi surface are at 300 K, without spin–orbit coupling. The plasma frequency is Drude's, unscreened. All electrons are taken to have one mean free path λ, which isn't calculated. Correlations that make electrons heavier are left out."], "structure": {"cell": {"a": 15.963, "b": 3.687, "c": 7.369, "beta": 102.45}, "sites": [["Zr", "4i", 0.1653, 0, 0.0869], ["Zr", "4i", 0.499, 0, 0.7563], ["P", "2a", 0, 0, 0], ["S", "2c", 0, 0, 0.5], ["S", "4i", 0.3313, 0, 0.1687], ["S", "4i", 0.3348, 0, 0.6742]], "relaxed_in": "r²SCAN", "starting_structure": "a calculated one from the Alexandria database"}, "values": {"plasma_frequency_eV": 3.2, "rms_fermi_velocity_1e5_m_per_s": 4.56, "resistivity_times_mean_free_path_1e-16_ohm_m2": 23.9, "lowest_plasma_frequency_eV": 1.85, "highest_plasma_frequency_eV": 3.82, "resistivity_times_mean_free_path_along_best_axis_1e-16_ohm_m2": 14.8, "resistivity_times_mean_free_path_along_worst_axis_1e-16_ohm_m2": 72.7}, "ground_state": {"method": "r²SCAN", "program": "dft", "energy_above_hull_meV_per_atom": 25, "magnetic_order": "none"}, "notes_on_the_results": {"notes": ["The plasma frequency is 3.82 eV at 6° from a, 3.57 along b and 1.85 at 6° from the normal to the ab plane, with a root mean square of 3.20. On their own k-mesh, these sums have 0.40 states per eV and atom at the Fermi level.", "The resistivity times λ is 14.8 × 10⁻¹⁶ Ω m² at 4° from a, 22.5 along b and 72.7 at 4° from the normal to the ab plane, with a harmonic mean of 23.9."]}, "run_times": {"this_property": ["r²SCAN single point with band energies, 13 runs (10 atoms, 240 k-points): from 14 s (bands at 262 k-points) to 41 s (bands at 1,605 k-points) on 16 vCPUs (AMD EPYC), summing to 5.6 min.", "BoltzTraP2, band interpolation and Boltzmann transport, 4 runs (10 atoms, 5 bands): from 4 s (112 irreducible k-points) to 19 s (2,018 irreducible k-points) on 4 vCPUs (AMD EPYC), summing to 32 s.", "BoltzTraP2, band interpolation and Boltzmann transport (10 atoms, 5 bands, 6,421 irreducible k-points): 1.8 min on 32 vCPUs (AMD EPYC).", "Together these used 2.5 vCPU-hours."]}}